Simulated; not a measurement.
{"subject": "Diffusion of one Pt adatom at an A step (with a square microfacet) of Au(111)", "series": ["Adatoms at an A step (with a square microfacet) of Au(111), in which the adatom changes", "Pt adatoms at an A step (with a square microfacet) of metals' close-packed faces, in which the substrate's metal changes"], "substrate": "The cell has Au₈₀ and one adatom, in 11.60 × 11.96 Å at 90°, and is 24.9 Å high. It was cut from the fcc crystal (a = 4.101 Å in r²SCAN+rVV10), with close-packed rows along x, and its lowest 40 atoms are held. The slab is the vicinal (3 2 2) face, whose straight steps have no kinks and lie only four or five rows apart. The clean slab was relaxed in each semilocal method, also from one random shake, which found nothing lower by over 0.02 eV. No other reconstruction was tried, whatever the real face does.", "method": {"r²SCAN+rVV10": "Plane-wave PAW in the DFT code, with a cutoff of 570 eV (the middle of a smooth one), 3 × 3 k-points centred on Γ, Gaussian smearing of 0.15 eV extrapolated to zero, and a dipole correction. Sites and saddles were run without spin, unless a test of each found a lower magnetic state. Each site and saddle is converged to 0.03 eV/Å on DFT's own forces, and each saddle's DFT curvature along its path is negative or nearly zero, unless a doubt says otherwise. Forces had an SCF tolerance of 1e-6 eV an atom, which is looser than the default. Each energy had the default, and the program's search for lower electronic states.", "PBEsol": "Converged in the same way at its own lattice constant (-0.4%), with a cutoff of 420 eV. Its points began at r²SCAN+rVV10's, and it had no search of its own for other sites or paths.", "RPBE": "Converged in the same way at its own lattice constant (+2.4%), with a cutoff of 420 eV. It had a search of its own, from r²SCAN+rVV10's paths.", "search": "The learned potential PET-MAD-S v1.6.0, corrected to this case's 35 r²SCAN+rVV10 points, proposed the structures. From 18 unlike places it found 7 sites and traced 7 paths between sites, and 3 exchanges with one surface atom, of which DFT followed the lowest if it came within about 0.6 eV of the hops. Every energy here is DFT's, but which sites a saddle joins, and the stability of each point in other directions, rest on that corrected potential.", "left_out": "The energies have no zero-point or thermal part, and no spin–orbit coupling. The cell is neutral, and the surface has no defects but those named."}, "known_errors": ["Against 5 measured barriers along steps, r²SCAN+rVV10's median error is 35% (0.27 eV), and against 10 measured Ehrlich–Schwoebel barriers it is 0.15 eV (120% of their mean size), with 0.68 eV the worst. PBEsol's are 39% and 136%, and RPBE's 30% and 98%. Always guessing the median measured value would err by 18% and 0.05 eV (44%), so both miss our marks. It was noticed afterwards that one measured descent probably counts from a trap at the step's brink. Counted so, r²SCAN+rVV10's median error falls to 0.10 eV (85%), which still misses. Real steps have kinks, at which descent can be easier. On flat faces, mostly of metals, r²SCAN+rVV10's barriers have a median error of 26% against 87 measurements, which misses our mark of 20%.", "Against 26 measured adsorption energies of metal atoms, nearly all on metals, r²SCAN+rVV10's median error is 26% (0.53 eV; always guessing the measured median gives 15%), and it binds too strongly in 21. That misses our mark of 10%.", "A harder search from other starts, begun on another potential, was made for 7 random cases of this sort (1 slower one had not ended, and may do worse). It changed none of 27 barriers by over 0.03 eV, and 1 more had a value in only one of the searches. Rearranged structures are only met by chance, and it met one over 0.1 eV below the usual search's lowest in none of those cases.", "In 4 random cases at steps, one more layer with a finer k-mesh and more vacuum changed barriers by a mean of 0.02 eV (4% of their mean size) and at most 0.05 eV, and adsorption energies by a mean of 0.01 eV (1% or less of their mean size) and at most 0.01 eV. It changed one case's Ehrlich–Schwoebel barriers by more, from +0.09 to -0.06 eV by a hop, and from -0.07 to -0.16 by exchange. Wider terraces weren't tried. "], "meanings": "An adsorption energy is from the clean slab and the free atom, and is negative where the atom binds. The terrace's hop runs along the step, between the first and second rows behind the edge's own, though here its highest saddle lies between the second and the third in RPBE. A barrier for descending counts from the lowest site at the brink, or from the terrace's if the brink has none. An Ehrlich–Schwoebel barrier is the descent's saddle less that of the terrace's hop. In an exchange the adatom takes the place of an atom of the edge, and pushes it out to the step's foot. Exchange on the terrace and along the foot isn't covered, though on some (100) faces it is the terrace's easier move.", "energies_eV": {"barrier for hopping on the terrace": {"r²SCAN+rVV10": 0.195, "PBEsol": 0.173, "RPBE": 0.158}, "barrier for hopping along the step's foot": {"r²SCAN+rVV10": 0.774, "PBEsol": 0.827, "RPBE": 0.685}, "barrier for descending by a hop": {"r²SCAN+rVV10": 0.703, "PBEsol": 0.699, "RPBE": 0.593}, "barrier for descending by exchange": {"r²SCAN+rVV10": 0.019, "PBEsol": 0.044, "RPBE": 0.058}, "adsorption energy at the step's foot": {"r²SCAN+rVV10": -5.162, "PBEsol": -5.407, "RPBE": -4.005}}, "agreement_between_methods": ["The barrier for hopping along the step's foot spans 0.142 eV among these 3 methods, or 19% of their mean size.", "The adsorption energy at the step's foot spans 1.402 eV among these 3 methods, or 29% of their mean size.", "Of descent by a hop and descent by exchange, descent by exchange is lower in r²SCAN+rVV10, PBEsol and RPBE.", "They agree on the sign of each energy that more than one of them gives."], "rates_per_second": {"about": "At 25, 100, 250 and 400 °C, for crossing one copy of that saddle from the site that its barrier counts from, by transition-state theory with no tunnelling or recrossing. Every method takes r²SCAN+rVV10's prefactors, which treat the adatom alone, on a held slab, as a quantum harmonic oscillator. The prefactors haven't been checked against measurements, and an error of 0.1 eV in a barrier changes a rate 49-fold at 25 °C and 5.6-fold at 400 °C.", "hopping on the terrace": {"prefactor": "1.6e12, 1.6e12, 1.6e12, 1.6e12 (from vibrations of 1.6, 2.9 and 4.0 THz at the site, and 2.8 and 3.9 THz across the saddle)", "note": "The barrier is under 3 kT from 400 °C in PBEsol and RPBE. The motion is then no longer by separate hops, and the rate is only a scale.", "r²SCAN+rVV10": "8.3e8, 3.8e9, 2.2e10, 5.7e10", "PBEsol": "2.0e9, 7.6e9, 3.5e10, 8.3e10", "RPBE": "3.5e9, 1.2e10, 4.9e10, 1.1e11", "fastest_over_slowest": "4.2, 3.2, 2.3, 1.9"}, "hopping along the step's foot": {"prefactor": "3.0e12, 2.9e12, 2.9e12, 2.9e12 (from vibrations of 3.0, 3.0 and 3.4 THz at the site, and 2.7 and 3.9 THz across the saddle)", "r²SCAN+rVV10": "2.4e-1, 1.0e2, 1.0e5, 4.7e6", "PBEsol": "3.1e-2, 2.0e1, 3.2e4, 1.9e6", "RPBE": "7.8e0, 1.6e3, 7.4e5, 2.2e7", "fastest_over_slowest": "2.5e2, 83, 23, 12"}, "descending by a hop": {"prefactor": "2.0e12, 2.0e12, 2.0e12, 2.0e12 (from vibrations of 2.4, 2.8 and 4.0 THz at the site, and 3.3 and 4.0 THz across the saddle)", "r²SCAN+rVV10": "2.6e0, 6.3e2, 3.3e5, 1.1e7", "PBEsol": "3.0e0, 7.2e2, 3.6e5, 1.2e7", "RPBE": "1.9e2, 1.9e4, 3.8e6, 7.2e7", "fastest_over_slowest": "72, 31, 11, 6.7"}, "descending by exchange": {"prefactor": "1.6e12, 1.6e12, 1.6e12, 1.6e12 (assumed to be that for hopping on the terrace, so these rates may be tenfold off or more)", "note": "The barrier is under 3 kT from 25 °C in r²SCAN+rVV10, PBEsol and RPBE. The motion is then no longer by separate hops, and the rate is only a scale.", "r²SCAN+rVV10": "7.9e11, 9.1e11, 1.1e12, 1.2e12", "PBEsol": "3.0e11, 4.2e11, 6.2e11, 7.7e11", "RPBE": "1.7e11, 2.7e11, 4.5e11, 6.0e11", "fastest_over_slowest": "4.6, 3.4, 2.4, 2"}}, "sites_and_saddles_in_r²SCAN+rVV10": {"terrace site": {"nearest_neighbours_A": "2 Au at 2.57, 1 Au at 2.76, 1 Au at 2.86", "distance_beyond_the_edge's_row_A": -4.77, "height_over_the_edge's_row_A": 1.98, "most_displaced_atom_of_the_slab": "Au, by 0.25 Å", "adatom's_Bader_charge_e": -0.14, "adatom's_Hirshfeld_moment_muB": 0.0, "change_in_the_work_function_eV": -0.1, "atoms_around_the_adatom_A": "Pt 0.00 0.00 0.00; Au -1.65 -0.32 -1.95; Au 1.65 -0.32 -1.95; Au 0.00 -2.54 -1.08; Au 0.00 2.03 -2.02; Au -2.96 -2.69 -1.29; Au 2.96 -2.69 -1.29"}, "saddle on the terrace": {"energy_over_the_terrace_site_eV": 0.195, "nearest_neighbours_A": "1 Au at 2.57, 1 Au at 2.58, 1 Au at 2.68", "distance_beyond_the_edge's_row_A": -3.27, "height_over_the_edge's_row_A": 1.99, "most_displaced_atom_of_the_slab": "Au, by 0.37 Å", "adatom's_Bader_charge_e": -0.14, "adatom's_Hirshfeld_moment_muB": 0.0, "change_in_the_work_function_eV": -0.11, "adatom's_rough_share_of_the_motion_along_the_path": 0.57, "atoms_around_the_adatom_A": "Pt 0.00 0.00 0.00; Au 1.20 -1.52 -1.68; Au -0.52 1.21 -2.22; Au -1.91 -1.21 -1.44; Au 2.41 1.04 -2.02; Au -0.47 -3.72 -1.28; Au -3.39 1.12 -2.11"}, "site at the brink": {"energy_over_the_terrace_site_eV": -0.144, "nearest_neighbours_A": "1 Au at 2.56, 1 Au at 2.59, 1 Au at 2.60", "distance_beyond_the_edge's_row_A": -1.21, "height_over_the_edge's_row_A": 1.87, "most_displaced_atom_of_the_slab": "Au, by 0.45 Å", "adatom's_Bader_charge_e": -0.15, "adatom's_Hirshfeld_moment_muB": 0.0, "change_in_the_work_function_eV": -0.1, "atoms_around_the_adatom_A": "Pt 0.00 0.00 0.00; Au -0.01 -2.01 -1.60; Au 1.56 0.85 -1.89; Au -1.56 0.85 -1.89; Au 2.90 -1.61 -1.57; Au -2.92 -1.62 -1.58; Au 0.00 3.15 -2.42"}, "saddle of the descent by a hop": {"energy_over_the_terrace_site_eV": 0.559, "nearest_neighbours_A": "2 Au at 2.51", "distance_beyond_the_edge's_row_A": 1.11, "height_over_the_edge's_row_A": 1.61, "most_displaced_atom_of_the_slab": "Au, by 0.25 Å", "adatom's_Bader_charge_e": -0.16, "adatom's_Hirshfeld_moment_muB": 0.0, "change_in_the_work_function_eV": 0.03, "adatom's_rough_share_of_the_motion_along_the_path": 0.93, "atoms_around_the_adatom_A": "Pt 0.00 0.00 0.00; Au -1.67 0.68 -1.74; Au 1.67 0.68 -1.74; Au 0.00 3.03 -2.12; Au 1.44 -1.70 -3.43; Au -1.44 -1.70 -3.43; Au 0.00 0.72 -4.09"}, "saddle of the descent by exchange": {"energy_over_the_terrace_site_eV": -0.124, "nearest_neighbours_A": "1 Au at 2.54, 1 Au at 2.57, 1 Au at 2.76, 1 Au at 2.78", "distance_beyond_the_edge's_row_A": -0.73, "height_over_the_edge's_row_A": 1.58, "most_displaced_atom_of_the_slab": "Au, by 0.97 Å, with its neighbours 1 Pt at 2.54, 1 Au at 2.66, 1 Au at 2.72, 1 Au at 2.73 Å", "adatom's_Bader_charge_e": -0.15, "adatom's_Hirshfeld_moment_muB": 0.0, "change_in_the_work_function_eV": -0.02, "adatom's_rough_share_of_the_motion_along_the_path": 0.27, "atoms_around_the_adatom_A": "Pt 0.00 0.00 0.00; Au -1.08 -1.85 -1.37; Au 1.02 1.55 -1.78; Au 2.24 -0.95 -1.29; Au -1.94 1.20 -1.60; Au 0.80 -1.11 -3.68; Au -3.70 -1.10 -1.34"}, "site at the step's foot": {"nearest_neighbours_A": "2 Au at 2.63, 2 Au at 2.69, 1 Au at 2.81", "distance_beyond_the_edge's_row_A": 2.28, "height_over_the_edge's_row_A": -0.23, "most_displaced_atom_of_the_slab": "Au, by 0.28 Å", "adatom's_Bader_charge_e": -0.14, "adatom's_Hirshfeld_moment_muB": 0.0, "change_in_the_work_function_eV": 0.02, "atoms_around_the_adatom_A": "Pt 0.00 0.00 0.00; Au 1.61 -0.20 -2.07; Au -1.61 -0.20 -2.07; Au -1.50 2.23 -0.13; Au 1.50 2.23 -0.13; Au 0.00 -2.50 -1.28; Au 0.00 2.23 -2.57; Au 2.92 -2.62 -1.47; Au -2.92 -2.62 -1.47"}, "saddle along the step's foot": {"energy_over_the_terrace_site_eV": -0.39, "nearest_neighbours_A": "1 Au at 2.54, 3 Au at 2.74", "distance_beyond_the_edge's_row_A": 3.09, "height_over_the_edge's_row_A": -0.23, "most_displaced_atom_of_the_slab": "Au, by 0.47 Å", "adatom's_Bader_charge_e": -0.13, "adatom's_Hirshfeld_moment_muB": 0.0, "change_in_the_work_function_eV": -0.01, "adatom's_rough_share_of_the_motion_along_the_path": 0.64, "atoms_around_the_adatom_A": "Pt 0.00 0.00 0.00; Au 0.00 0.61 -2.46; Au 1.45 -1.85 -1.40; Au -1.45 -1.85 -1.40; Au 0.00 2.72 -0.30; Au 2.92 0.53 -1.95; Au -2.92 0.53 -1.96; Au 2.89 2.87 -0.35; Au -2.89 2.87 -0.35"}}, "clean_surface": {"work_function_eV": {"r²SCAN+rVV10": 5.18, "PBEsol": 5.22, "RPBE": 4.96}}, "free_atom": {"moment_muB": {"r²SCAN+rVV10": 2.0, "PBEsol": 2.0, "RPBE": 2.0}, "has_fractional_occupations_in": ["PBEsol"]}, "run_times": ["r²SCAN+rVV10 relaxation of a bulk metal in the DFT code (1 atoms): 8 s on 8 vCPUs (AMD EPYC).", "r²SCAN+rVV10 relaxation of a clean slab (80 atoms): 955 s on 16 vCPUs (Intel Xeon).", "search for sites and paths on the learned potential PET-MAD-S v1.6.0 (81 atoms): 549 s on 8 vCPUs (AMD EPYC).", "r²SCAN+rVV10 single points that steer the search in the DFT code, 9 runs (81 atoms): 13 to 26 s each on one H100.", "search for sites and paths on the learned potential PET-MAD-S v1.6.0, corrected to the DFT points so far, 10 runs (81 atoms): 208 to 1,029 s each on 8 vCPUs (AMD EPYC, Intel Xeon).", "r²SCAN+rVV10 points that settle a minimum, and its search for lower states, in the DFT code, 5 runs (81 atoms): 54 to 63 s each on one H100.", "r²SCAN+rVV10 points that settle a saddle, and its search for lower states, in the DFT code, 5 runs (81 atoms): 59 to 84 s each on one H100.", "r²SCAN+rVV10 single point of a clean slab, with the search for lower states, in the DFT code (80 atoms): 52 s on one H100.", "r²SCAN+rVV10 states of a free atom in the DFT code (1 atoms): 323 s on 8 vCPUs (AMD EPYC).", "r²SCAN+rVV10 single points for the adatom's vibrations in the DFT code, 6 runs (81 atoms): 30 to 80 s each on one H100.", "PBEsol relaxation of a bulk metal in the DFT code (1 atoms): 7 s on 8 vCPUs (AMD EPYC).", "PBEsol relaxation of a clean slab, 2 runs (80 atoms): 139 to 552 s each on 16 vCPUs (Intel Xeon).", "PBEsol single point of a clean slab, with the search for lower states, in the DFT code (80 atoms): 407 s on 16 vCPUs (AMD EPYC).", "PBEsol states of a free atom in the DFT code (1 atoms): 16 s on 8 vCPUs (AMD EPYC).", "PBEsol points that settle a minimum, and its search for lower states, in the DFT code, 3 runs (81 atoms): 33 to 47 s each on one H100.", "PBEsol points that settle a saddle, and its search for lower states, in the DFT code, 5 runs (81 atoms): 34 to 41 s each on one H100.", "RPBE relaxation of a bulk metal in the DFT code (1 atoms): 7 s on 8 vCPUs (AMD EPYC).", "RPBE relaxation of a clean slab, 2 runs (80 atoms): 68 to 495 s each on 16 vCPUs (AMD EPYC, Intel Xeon).", "RPBE single point of a clean slab, with the search for lower states, in the DFT code (80 atoms): 672 s on 16 vCPUs (Intel Xeon).", "RPBE states of a free atom in the DFT code (1 atoms): 24 s on 8 vCPUs (AMD EPYC).", "RPBE points that settle a minimum, and its search for lower states, in the DFT code, 4 runs (81 atoms): 34 to 39 s each on one H100.", "RPBE points that settle a saddle, and its search for lower states, in the DFT code, 7 runs (81 atoms): 38 to 55 s each on one H100.", "RPBE single points that steer the search in the DFT code, 5 runs (81 atoms): 10 to 18 s each on one H100."]}